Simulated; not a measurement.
{"formula": "C8H10N4O2", "space_group": "P-1", "property": "electric field gradients and quadrupole couplings", "method": {"name": "r²SCAN+rVV10", "program": "dft", "known_error": "In our tests on 74 crystals, 83 quadrupole couplings of various elements lay typically 10% from the measured ones, and within 25% four times in five, though small ones can be far off."}, "notes": ["The gradients are for atoms at rest. Vzz is the tensor's principal value of largest size. A coupling is the size of eQVzz/h, for the isotope's tabulated quadrupole moment Q (Stone, IAEA, INDC(NDS)-0833, 2021). A site's number counts its element's sites in the structure's order.", "Our tests had no ²H, and no ¹⁴N in a molecule. Where water or a CH₃, NH₃ or NH₄ group turns, a measured coupling is an average, and can be far smaller."], "caution": "Some of these results are doubtful; see the notes after them.", "values": {"sites": {"C1": {"Vzz_1e21_V_per_m2": 2.96, "asymmetry": 0.86}, "C2": {"Vzz_1e21_V_per_m2": -2.68, "asymmetry": 0.96}, "C3": {"Vzz_1e21_V_per_m2": 3.3, "asymmetry": 0.25}, "C4": {"Vzz_1e21_V_per_m2": 2.68, "asymmetry": 0.15}, "C5": {"Vzz_1e21_V_per_m2": 2.52, "asymmetry": 0.2}, "C6": {"Vzz_1e21_V_per_m2": 3.24, "asymmetry": 0.24}, "C7": {"Vzz_1e21_V_per_m2": 3.47, "asymmetry": 0.13}, "C8": {"Vzz_1e21_V_per_m2": 3.58, "asymmetry": 0.16}, "H1": {"Vzz_1e21_V_per_m2": 2.71, "asymmetry": 0.06, "isotope": "2H", "quadrupole_coupling_size_MHz": 0.188, "highest_NQR_line_MHz": 0.144}, "H2": {"Vzz_1e21_V_per_m2": 2.84, "asymmetry": 0.04, "isotope": "2H", "quadrupole_coupling_size_MHz": 0.196, "highest_NQR_line_MHz": 0.149}, "H3": {"Vzz_1e21_V_per_m2": 2.87, "asymmetry": 0.06, "isotope": "2H", "quadrupole_coupling_size_MHz": 0.198, "highest_NQR_line_MHz": 0.152}, "H4": {"Vzz_1e21_V_per_m2": 2.68, "asymmetry": 0.07, "isotope": "2H", "quadrupole_coupling_size_MHz": 0.185, "highest_NQR_line_MHz": 0.142}, "H5": {"Vzz_1e21_V_per_m2": 2.71, "asymmetry": 0.06, "isotope": "2H", "quadrupole_coupling_size_MHz": 0.188, "highest_NQR_line_MHz": 0.144}, "H6": {"Vzz_1e21_V_per_m2": 2.71, "asymmetry": 0.07, "isotope": "2H", "quadrupole_coupling_size_MHz": 0.187, "highest_NQR_line_MHz": 0.144}, "H7": {"Vzz_1e21_V_per_m2": 2.71, "asymmetry": 0.08, "isotope": "2H", "quadrupole_coupling_size_MHz": 0.187, "highest_NQR_line_MHz": 0.144}, "H8": {"Vzz_1e21_V_per_m2": 2.72, "asymmetry": 0.07, "isotope": "2H", "quadrupole_coupling_size_MHz": 0.188, "highest_NQR_line_MHz": 0.144}, "H9": {"Vzz_1e21_V_per_m2": 2.9, "asymmetry": 0.05, "isotope": "2H", "quadrupole_coupling_size_MHz": 0.2, "highest_NQR_line_MHz": 0.153}, "H10": {"Vzz_1e21_V_per_m2": 2.91, "asymmetry": 0.03, "isotope": "2H", "quadrupole_coupling_size_MHz": 0.201, "highest_NQR_line_MHz": 0.152}, "O1": {"Vzz_1e21_V_per_m2": -21.8, "asymmetry": 0.75, "isotope": "17O", "quadrupole_coupling_size_MHz": 13.5, "highest_NQR_line_MHz": 3.73}, "O2": {"Vzz_1e21_V_per_m2": -21.6, "asymmetry": 0.79, "isotope": "17O", "quadrupole_coupling_size_MHz": 13.3, "highest_NQR_line_MHz": 3.65}, "N1": {"Vzz_1e21_V_per_m2": -7.7, "asymmetry": 0.64, "Vzz_axis": "at 62° to its shortest bond (to N)", "isotope": "14N", "quadrupole_coupling_size_MHz": 3.81, "highest_NQR_line_MHz": 3.46}, "N2": {"Vzz_1e21_V_per_m2": -2.38, "asymmetry": 0.33, "Vzz_axis": "at 61° to its shortest bond (to O)", "isotope": "14N", "quadrupole_coupling_size_MHz": 1.18, "highest_NQR_line_MHz": 0.978}, "N3": {"Vzz_1e21_V_per_m2": -10.8, "asymmetry": 0.08, "Vzz_axis": "at 50° to its shortest bond (to N)", "isotope": "14N", "quadrupole_coupling_size_MHz": 5.33, "highest_NQR_line_MHz": 4.11}, "N4": {"Vzz_1e21_V_per_m2": -7.17, "asymmetry": 0.5, "Vzz_axis": "at 88° to its shortest bond (to N)", "isotope": "14N", "quadrupole_coupling_size_MHz": 3.54, "highest_NQR_line_MHz": 3.1}}}, "structure": {"cell": {"a": 5.835, "b": 7.307, "c": 10.088, "alpha": 100.83, "beta": 92.8, "gamma": 94.26}, "sites": [["C", "2i", 0.0692, 0.3781, 0.1535], ["C", "2i", 0.0891, 0.8444, 0.0931], ["C", "2i", 0.1404, 0.2293, 0.9254], ["C", "2i", 0.1606, 0.6993, 0.8677], ["C", "2i", 0.2178, 0.3408, 0.0475], ["C", "2i", 0.2395, 0.8093, 0.99], ["C", "2i", 0.2486, 0.7253, 0.5071], ["C", "2i", 0.3499, 0.2746, 0.5699], ["H", "2i", 0.1435, 0.6113, 0.5364], ["H", "2i", 0.2541, 0.1987, 0.8438], ["H", "2i", 0.2761, 0.6705, 0.7869], ["H", "2i", 0.1336, 0.8122, 0.4629], ["H", "2i", 0.2505, 0.356, 0.6446], ["H", "2i", 0.3477, 0.8084, 0.5948], ["H", "2i", 0.2848, 0.281, 0.4678], ["H", "2i", 0.3341, 0.1282, 0.5809], ["H", "2i", 0.3935, 0.4024, 0.0628], ["H", "2i", 0.4158, 0.869, 1.0067], ["O", "2i", 0.0344, 0.9996, 0.3078], ["O", "2i", 0.3801, 0.0124, 0.2378], ["N", "2i", 0.1302, 0.4918, 0.2788], ["N", "2i", 0.1725, 0.9589, 0.2203], ["N", "2i", 0.3477, 0.5419, 0.2957], ["N", "2i", 0.4107, 0.6526, 0.4098]], "relaxed_in": "r²SCAN+rVV10", "starting_structure": "a measured one from the Crystallography Open Database"}, "ground_state": {"method": "r²SCAN+rVV10", "program": "dft", "energy_above_hull_meV_per_atom": 390, "magnetic_order": "none"}, "notes_on_the_results": {"notes": ["By Löwdin's projections, N1's p orbital along the axis of Vzz holds 1.52 electrons, and the two across it 1.14 each on average; N3's p orbital along the axis of Vzz holds 1.50 electrons, and the two across it 1.03 each on average; N4's p orbital along the axis of Vzz holds 1.46 electrons, and the two across it 1.13 each on average. These counts move charge from anions to cations, so they compare only between sites with like neighbours, and to about 0.03 electron. In our tests such counts followed large changes of a gradient, but not always those of about 10%.", "Where the asymmetry is near 1, Vzz's sign and axis say little.", "The remaining notes are on the crystal's structure and ground state.", "Its volume ends 10% smaller than in the measured structure from which it began. The calculation leaves out thermal and zero-point expansion.", "In our tests on crystals of molecules, so narrow a gap in r²SCAN+rVV10 was typically 25 to 40% narrower than HSE06's, which may itself be too narrow."]}, "run_times": {"this_property": ["r²SCAN+rVV10 single point with electric field gradients (48 atoms, 96 k-points): 14 s on 16 vCPUs (AMD EPYC).", "r²SCAN+rVV10 single point (48 atoms, 96 k-points): 38 s on 16 vCPUs (Intel Xeon).", "Together these used 14 vCPU-minutes."]}}